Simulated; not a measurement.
{"formula": "RbFe2Se3", "space_group": "Cmcm", "property": "altermagnetism and spin splitting", "method": {"name": "r²SCAN+rVV10", "program": "dft", "known_error": "Its classing of a given order agreed with a second analysis for all 137 antiferromagnets in our tests, so it is as sure as the calculated order and structure."}, "notes": ["The remaining notes are on the crystal's structure and ground state.", "Without a U, the gap in r²SCAN+rVV10 of a compound with moments on an open d shell can be several times too narrow.", "r²SCAN+rVV10 can choose the wrong magnetic order, or give one to a crystal that really has none."], "structure": {"cell": {"a": 9.405, "b": 11.617, "c": 5.692}, "sites": [["Rb", "4c", 0, 0.1645, 0.25], ["Fe", "8e", 0.357, 0, 0], ["Se", "4c", 0, 0.6246, 0.25], ["Se", "8g", 0.2207, 0.8846, 0.25]], "relaxed_in": "r²SCAN+rVV10", "starting_structure": "a calculated one from the Materials Project"}, "values": {"is_altermagnet": false, "largest_spin_moment_within_a_sphere_μB": 3.18, "best_other_order_less_best_altermagnet_meV_per_magnetic_atom": -4.4}, "ground_state": {"method": "r²SCAN+rVV10", "program": "dft", "energy_above_hull_meV_per_atom": 0, "magnetic_order": "antiferromagnetic"}, "notes_on_the_results": {"notes": ["In the calculated order, spins are parallel out to 2.69 Å, and opposed in all of the Fe–Fe pairs at 2.85 Å and in all at 3.92 Å. The real crystal's pattern can be another.", "It isn't an altermagnet, since a translation takes one spin's atoms to the other's, which makes the two spins' bands the same at every k-point. Of the orders that were searched, the best altermagnet lies 4.4 meV per Fe higher. The two oppose about the same shares of the near pairs of spins, so a list of orders by those shares may show them as one."]}}